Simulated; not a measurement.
{"formula": "BAs", "space_group": "F-43m", "property": "the elastic constants, and the bulk, shear and Young's moduli", "method": {"name": "small strains, starting from the crystal as relaxed in r²SCAN+D4", "program": "our DFT code", "run_in": "r²SCAN+D4", "as_run": ["Our DFT code strained the relaxed crystal, in r²SCAN+D4."], "in_general": "The cell is strained slightly along each independent direction, its atoms are relaxed, and the elastic constants are read from the stresses, in the ground state's own method and magnetic order. The moduli are Hill's means for a dense polycrystal at 0 K. They say how a perfect crystal gives at first, and nothing of when it yields or breaks. Our DFT code, VASP or ABINIT gives the forces and stresses, and our own scripts fit the constants to them. Outside our DFT code they also relax the atoms, and they correct VASP's stress for its cutoff."}, "notes": ["Our DFT code strained the relaxed crystal, in r²SCAN+D4."], "structure": {"cell": {"a": 4.766}, "sites": [["B", "4a", 0, 0, 0], ["As", "4c", 0.25, 0.25, 0.25]], "relaxed_in": "r²SCAN+D4", "starting_structure": "a measured one from the Crystallography Open Database"}, "values": {"bulk_modulus_in_GPa": 144, "shear_modulus_in_GPa": 139, "Young's_modulus_in_GPa": 316}, "notes_on_the_results": {"notes": ["Elastic constants in GPa (atoms relaxed under strains of about 1%): C₁₁ = 294, C₁₂ = 68.9, C₄₄ = 161.", "A polycrystal, by Hill's mean: bulk modulus 144 GPa, shear modulus 139 GPa, Young's modulus 316 GPa, Poisson's ratio 0.13.", "A scan of these strained cells with the program dftd4 found no sharp step in D4."]}, "run_times": {"this_calculation": ["Our DFT code, r²SCAN+D4 relaxation in a fixed cell for the elastic constants, 3 runs (2 atoms, 9×9×9 k-mesh): from 3 s (1 step) to 20 s (3 steps) on 4 vCPUs (Intel Xeon), summing to 38 s.", "dftd4, D4 dispersion coefficients under strain (2 atoms): 1 s on 4 vCPUs (Intel Xeon).", "Together these used 2.6 vCPU-minutes."]}}